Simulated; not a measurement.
{"formula": "Ti5VRu4", "space_group": "P4/mmm", "property": "electric field gradients and quadrupole couplings", "method": {"name": "r²SCAN", "program": "dft", "known_error": "In our tests on 74 crystals, none a known magnet or with a U, 83 quadrupole couplings lay typically 10% from the measured ones, but small ones can be far off, and in four salts with nearly degenerate d orbitals Fe's Mössbauer splittings were mostly 1.6 to 3 times too large."}, "notes": ["The gradients are for atoms at rest. Vzz is the tensor's principal value of largest size. A coupling is the size of eQVzz/h, for the isotope's tabulated quadrupole moment Q (Stone, IAEA, INDC(NDS)-0833, 2021). A site's number counts its element's sites in the structure's order.", "The gradients are those of the magnetic state, whose order, uneven filling of the orbitals or slight distortion can give a site a gradient or an asymmetry that the structure's symmetry forbids. Where it makes a site's atoms differ, the largest is given. An NQR line leaves out the hyperfine field of that order, which would split it.", "The remaining notes are on the crystal's structure and ground state.", "r²SCAN can give a metal moments that are too large, or that the real one lacks, and can choose the wrong order."], "caution": "Some of these results are doubtful; see the notes after them.", "structure": {"cell": {"a": 3.079, "c": 15.508}, "sites": [["Ti", "1a", 0, 0, 0], ["Ti", "2g", 0, 0, 0.1972], ["Ti", "2g", 0, 0, 0.3937], ["V", "1d", 0.5, 0.5, 0.5], ["Ru", "2h", 0.5, 0.5, 0.0988], ["Ru", "2h", 0.5, 0.5, 0.2968]], "relaxed_in": "r²SCAN", "starting_structure": "a calculated one from the Alexandria database"}, "values": {"sites": {"Ti1": {"Vzz_1e21_V_per_m2": null}, "Ti2": {"Vzz_1e21_V_per_m2": null}, "Ti3": {"Vzz_1e21_V_per_m2": null}, "V": {"Vzz_1e21_V_per_m2": 3.77, "asymmetry": 0.0, "Vzz_axis": "along c", "isotope": "51V", "quadrupole_coupling_size_MHz": 4.74, "highest_NQR_line_MHz": 1.01}, "Ru1": {"Vzz_1e21_V_per_m2": -0.71, "asymmetry": 0.0, "isotope": "101Ru", "quadrupole_coupling_size_MHz": 7.88, "highest_NQR_line_MHz": 2.36}, "Ru2": {"Vzz_1e21_V_per_m2": -1.67, "asymmetry": 0.0, "isotope": "101Ru", "quadrupole_coupling_size_MHz": 18.6, "highest_NQR_line_MHz": 5.57}}}, "ground_state": {"method": "r²SCAN", "program": "dft", "energy_above_hull_meV_per_atom": 0, "magnetic_order": "antiferromagnetic"}, "notes_on_the_results": {"notes": ["In 10²¹ V/m², Vzz comes out as −0.07 (asymmetry 0.00) at Ti1, +0.01 (asymmetry 0.00) at Ti2 and −0.07 (asymmetry 0.00) at Ti3. That isn't given as a value, since it changes much with the k-points.", "By Löwdin's projections, V's d orbitals hold 3.90 electrons, and dxy + dx²−y² − (dxz + dyz)/2 − dz² is +0.05, with z along the axis of Vzz. These counts move charge from anions to cations, so they compare only between sites with like neighbours, and to about 0.03 electron. A positive imbalance makes Vzz more positive, but uneven p orbitals, which aren't counted, often outweigh it.", "At Ru1 and Ru2, a coarser mesh of k-points may change the gradient by up to a quarter, or by 0.04 × 10²¹ V/m² where it is small."]}, "run_times": {"this_property": ["r²SCAN single point with electric field gradients, 2 runs (20 atoms, spin-polarised): 29 s (288 k-points) and 52 s (676 k-points) on 16 vCPUs (AMD EPYC).", "r²SCAN single point (20 atoms, 512 k-points, spin-polarised): 58 s on 16 vCPUs (AMD EPYC).", "Together these used 37 vCPU-minutes."]}}